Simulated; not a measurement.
{"formula": "La3Ru2Sn2", "space_group": "Immm", "property": "Bader charges", "method": {"name": "r²SCAN, with Bader's analysis of the density", "program": "our DFT code", "known_error": "In our tests on over 100 crystals, our DFT code's and VASP's mean charges of an element differed by 0.01 e in the median, and by about 0.3 e at most, in perchlorates, where our DFT code's match a calculation with all the electrons."}, "notes": ["Sites are numbered by element in the order of the structure's list, and are given only where an element's atoms differ by 0.05 e or more.", "A Bader charge is not an oxidation state: in a salt it's usually smaller, and in an alloy it also counts how the atoms share the space.", "Our own script averages the atoms' charges, and gives any maximum of the density on a bond between two like atoms of a non-metal or metalloid to those atoms.", "Electrons between the atoms, as in an electride, count as an atom's unless the density has a maximum there.", "The values leave out spin–orbit coupling."], "values": {"mean_charges_e": {"La": 1.38, "Ru": -1.01, "Sn": -1.06}, "charges_of_unlike_sites_e": {"La1": 1.5, "La2": 1.32}, "mean_basin_volumes_Å3": {"La": 25.1, "Ru": 24.9, "Sn": 34.8}}, "structure": {"cell": {"a": 4.512, "b": 4.715, "c": 18.314}, "sites": [["La", "2a", 0, 0, 0], ["La", "4j", 0.5, 0, 0.3278], ["Ru", "4i", 0, 0, 0.437], ["Sn", "4j", 0.5, 0, 0.1378]], "relaxed_in": "r²SCAN", "starting_structure": "a calculated one from the Alexandria database"}, "ground_state": {"method": "r²SCAN", "program": "our DFT code", "energy_above_hull_meV_per_atom": 91, "magnetic_order": "none"}, "run_times": {"this_property": ["Our DFT code, r²SCAN single point with Bader charges (7 atoms, 512 k-points): 33 s on 4 vCPUs (AMD EPYC)."]}}